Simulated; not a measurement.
{"formula": "V4AuC3", "space_group": "P6_3/mmc", "property": "Bader charges", "method": {"name": "r²SCAN, with Bader's analysis of the density", "program": "our DFT code", "known_error": "In our tests on over 100 crystals, our DFT code's and VASP's mean charges of an element differed by 0.01 e in the median, and by about 0.3 e at most, in perchlorates, where our DFT code's match a calculation with all the electrons."}, "notes": ["Sites are numbered by element in the order of the structure's list, and are given only where an element's atoms differ by 0.05 e or more.", "A Bader charge is not an oxidation state: in a salt it's usually smaller, and in an alloy it also counts how the atoms share the space.", "Our own script averages the atoms' charges, and gives any maximum of the density on a bond between two like atoms of a non-metal or metalloid to those atoms.", "Electrons between the atoms, as in an electride, count as an atom's unless the density has a maximum there.", "The values leave out spin–orbit coupling."], "values": {"mean_charges_e": {"V": 1.46, "Au": -0.8, "C": -1.69}, "charges_of_unlike_sites_e": {"V1": 1.34, "V2": 1.59, "C1": -1.6, "C2": -1.73}, "mean_basin_volumes_Å3": {"V": 8.3, "Au": 20.6, "C": 10.5}}, "structure": {"cell": {"a": 2.919, "c": 23.07}, "sites": [["V", "4e", 0, 0, 0.1511], ["V", "4f", "1/3", "2/3", 0.0533], ["Au", "2c", "1/3", "2/3", 0.25], ["C", "2a", 0, 0, 0], ["C", "4f", "1/3", "2/3", 0.6063]], "relaxed_in": "r²SCAN", "starting_structure": "a calculated one from the Open Quantum Materials Database"}, "ground_state": {"method": "r²SCAN", "program": "our DFT code", "energy_above_hull_meV_per_atom": 61, "magnetic_order": "none"}, "run_times": {"this_property": ["Our DFT code, r²SCAN single point with Bader charges (16 atoms, 867 k-points): 33 s on 4 vCPUs (AMD EPYC)."]}}